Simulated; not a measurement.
{"formula": "Ru2Sb3Te", "space_group": "Pm", "property": "Mössbauer parameters", "of": {"nucleus": "99Ru"}, "method": {"name": "r²SCAN", "program": "dft", "known_error": "In our tests its isomer shifts missed 11 measured ones by 0.06 mm/s on average, of a range of 1.9."}, "notes": ["The parameters are for atoms at rest. Velocities are for the γ ray of 89.4 keV. The coupling is eQVzz, for the excited level's tabulated quadrupole moment Q of +231 mb (Stone, IAEA, INDC(NDS)-0833, 2021). A site's number counts its element's sites in the structure's order.", "The hyperfine field rests on the calculated magnetic order, leaves out its orbital and dipolar parts, which can be as large, and isn't given as a value. In our tests on two oxides, with parallel spins, it was 0.9 and 2.9 times the measured one.", "The isomer shift is against Ru metal, from the density at the nucleus by a straight line that is fitted to the measured shifts of 11 sites. Four of those are complex ions, which we calculated in salts of our own choice. We haven't compared this nucleus's calculated couplings with measured ones.", "Spin–orbit coupling is left out, which can move the gradients at and beside Sb and Te. In our tests it moved some heavy elements' by next to nothing, and Bi's in Bi₂Se₃ by over half.", "The gradients are those of the magnetic state, whose order, uneven filling of the orbitals or slight distortion can give a site a gradient or an asymmetry that the structure's symmetry forbids.", "Where the asymmetry is near 1, the signs and Vzz's axis say little.", "The remaining notes are on the crystal's structure and ground state.", "The magnetic orders were compared without spin–orbit coupling, which is strong on Ru, and can change which is lowest.", "r²SCAN can give a metal moments that are too large, or that the real one lacks, and can choose the wrong order."], "caution": "The crystal's structure or ground state is in some doubt; see the notes after the results.", "values": {"sites": {"Ru1": {"isomer_shift_mm_per_s": -0.57, "quadrupole_coupling_mm_per_s": -0.98, "Vzz_1e21_V_per_m2": -12.6, "asymmetry": 0.86, "Vzz_axis": "towards a neighbouring Sb", "contact_hyperfine_field_T": null}, "Ru2": {"isomer_shift_mm_per_s": -0.58, "quadrupole_coupling_mm_per_s": 0.78, "Vzz_1e21_V_per_m2": 10.1, "asymmetry": 0.23, "Vzz_axis": "along b", "contact_hyperfine_field_T": null}}, "mean_isomer_shift_mm_per_s": -0.58}, "structure": {"cell": {"a": 5.854, "b": 3.392, "c": 6.666, "beta": 90.49}, "sites": [["Ru", "1a", 0, 0, 0], ["Ru", "1b", 0.4957, 0.5, 0.4971], ["Sb", "1a", 0.1851, 0, 0.6374], ["Sb", "1a", 0.8096, 0, 0.359], ["Sb", "1b", 0.6944, 0.5, 0.8491], ["Te", "1b", 0.3113, 0.5, 0.134]], "relaxed_in": "r²SCAN", "starting_structure": "a calculated one from the Open Quantum Materials Database"}, "ground_state": {"method": "r²SCAN", "program": "dft", "energy_above_hull_meV_per_atom": 58, "magnetic_order": "antiferromagnetic", "kind_of_order_is_decided_in_this_method": false}, "notes_on_the_results": {"notes": ["At Ru1 the calculation gives a contact hyperfine field of size 1.0 T.", "At Ru2 the calculation gives a contact hyperfine field of size 3.0 T.", "By Löwdin's projections, Ru1's d orbitals hold 7.57 electrons, and dxy + dx²−y² − (dxz + dyz)/2 − dz² is −0.25, with z along the axis of Vzz; Ru2's d orbitals hold 7.59 electrons, and dxy + dx²−y² − (dxz + dyz)/2 − dz² is +0.09, with z along the axis of Vzz. These counts move charge from anions to cations, so they compare only between sites with like neighbours, and to about 0.03 electron. A positive imbalance makes Vzz more positive, but uneven p orbitals, which aren't counted, often outweigh it.", "The remaining notes are on the crystal's structure and ground state.", "The magnetic order is undecided, since the lowest states are too close to rank with confidence."]}, "run_times": {"this_property": ["r²SCAN single point with electric field gradients, 2 runs (12 atoms, spin-polarised): 57 s (330 k-points) and 95 s (728 k-points) on 16 vCPUs (AMD EPYC).", "r²SCAN single point (12 atoms, 360 k-points, spin-polarised): 79 s on 16 vCPUs (Intel Xeon).", "Together these used 62 vCPU-minutes."]}}